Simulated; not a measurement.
{"formula": "SrTb2Se4", "space_group": "Pnma", "property": "band gap under pressure", "method": {"name": "r²SCAN+rVV10, from cells of slightly less and more volume with the shape and atoms relaxed, at 0 K", "program": "our DFT code", "known_error": "In our tests of r²SCAN on nine mostly stiff crystals without moments, the gap's dE/d ln V was on average 1.0 eV from the measured one and its dE/dP 7 meV per GPa, though a soft crystal's error per GPa can be many times that; none of those tests used our PAW files with 4f in the core."}, "notes": ["With 4f held in the core, the band edges are those of the other electrons, and the real crystal may have a 4f level between them.", "The remaining notes are on the crystal's structure and ground state.", "Tb is calculated as trivalent, with its 4f electrons held in the core, so their moment and levels are left out. Its PAW file is pslibrary's, regenerated with an added f projector that was set by agreement with VASP.", "The gap in r²SCAN+rVV10 is typically 20 to 30% too narrow, by our tests."], "caution": "The crystal's structure or ground state is in some doubt; see the notes after the results.", "structure": {"cell": {"a": 12.512, "b": 4.137, "c": 14.929}, "sites": [["Sr", "4c", 0.2418, 0.25, 0.1642], ["Tb", "4c", 0.0665, 0.25, 0.3901], ["Tb", "4c", 0.0817, 0.25, 0.9012], ["Se", "4c", 0.0887, 0.25, 0.5791], ["Se", "4c", 0.2929, 0.25, 0.8252], ["Se", "4c", 0.368, 0.25, 0.5291], ["Se", "4c", 0.4761, 0.25, 0.2841]], "relaxed_in": "r²SCAN+rVV10", "starting_structure": "a calculated one from the Materials Project"}, "values": {"gap_slope_with_pressure_meV_per_GPa": -65.3, "gap_slope_with_log_volume_eV": 3.5, "least_direct_gap_slope_with_log_volume_eV": 3.54, "hydrostatic_bulk_modulus_GPa": 53.7}, "ground_state": {"method": "r²SCAN+rVV10", "program": "our DFT code", "energy_above_hull_meV_per_atom": 0, "band_gap_eV": 1.71, "magnetic_order_without_4f_moments": "none"}, "notes_on_the_results": {"notes": ["With 2% less and more volume (steps of 0.02 in ln V), and the shape and atoms relaxed, the pressure changes by +1.08 and −1.06 GPa, which is a bulk modulus of 53.7 GPa. Each 1% of volume changes a by 0.51%, b by 0.24% and c by 0.25%.", "The r²SCAN+rVV10 gap changes by −73 meV when squeezed and by +67 meV when stretched, so dE/d ln V is 3.50 eV and dE/dP is −65.3 meV per GPa.", "The least direct gap changes by −74 meV when squeezed and by +68 meV when stretched, so its dE/d ln V is 3.54 eV and its dE/dP is −66.0 meV per GPa.", "The remaining notes are on the crystal's structure and ground state.", "Learned potentials relaxed some other structures of this formula and put them higher, and DFT didn't calculate them, so one may still be lower."]}, "run_times": {"this_property": ["Our DFT code, r²SCAN+rVV10 relaxation in a fixed cell, 8 runs (28 atoms, 60 k-points): from 52 s (4 steps) to 2.1 min (3 steps) on 16 vCPUs (Intel Xeon), summing to 11 min.", "Our DFT code, r²SCAN+rVV10 single point with band energies, 3 runs (28 atoms, 12 k-points, bands at 22 k-points): 26 to 27 s each on 16 vCPUs (Intel Xeon), summing to 79 s.", "Together these used 3.3 vCPU-hours."]}}